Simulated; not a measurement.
{"series": "A metal's adatom takes a ligand from the terrace and desorbs (the metal and its face: Ru on Ru(0001); the element that it takes: Cl; the atoms of that element that it already has: 1; the atoms of that element on the cell's terrace: 1)", "what_changes": "its other ligands, which are O atoms", "about": "These values are gathered from the members' own records, and the series may have further members that aren't given here. A pair of members is compared in the methods that have both. The methods disagree on it if two put it in opposite orders, each by more than any stated margin, and it's otherwise too close to tell if one is within that margin. Signs are counted likewise. A percentage is null where the mean size is within the margin. Agreement between methods doesn't show that they're right.", "quantities": [{"quantity": "the barrier to the ligand's uptake, from the lowest earlier minimum, in eV", "methods_and_checks": ["Plane-wave PAW DFT on slabs in the DFT code, with no zero-point terms. A learned potential proposed the structures, r²SCAN+rVV10 converged them, and any other method is a single point on those. This sort of step hasn't been checked against measurements. In a related check of 14 measured bonds of H, O, Cl and I atoms to metals, r²SCAN+rVV10 overbound by a mean 12% (28% in the four with a halogen), where RPBE erred by 5%. RPBE has no dispersion term, so can put a state that dispersion binds, as it does a large adsorbed molecule, far too high. The methods' agreement is therefore also counted without it. Each member's path starts from just one arrangement. So a difference of several tenths of an eV, or as much as a barrier itself, may only reflect the side from which the ligand comes, or a missed path."], "members": [{"member": "0", "note": "Its own record lists a doubt. The barrier counts from before a move of 2.3 Å to the path's start, whose own saddle wasn't located. ", "r²SCAN+rVV10": 0.56, "rev-vdW-DF2": 0.59, "RPBE": 0.79}, {"member": "1", "note": "Its own record lists a doubt. At the path's end the new bond is only partly formed, at 2.91 Å. From there r²SCAN+rVV10 finds no further rise on the way to the bound product, at 2.49 Å, which lies 0.01 eV lower, or 1% of the barrier.", "r²SCAN+rVV10": 0.98, "rev-vdW-DF2": 0.91, "RPBE": 0.71}, {"member": "2", "note": "The path rises with no saddle."}], "agreement": {"margin": 0.03, "all methods but RPBE": {"on_each_member's_sign": {"agree": 2, "disagree": 0}, "on_each_pair's_order": {"agree": 1, "disagree": 0}}, "all methods": {"on_each_member's_sign": {"agree": 2, "disagree": 0}, "on_each_pair's_order": {"agree": 0, "disagree": 1}}, "rev-vdW-DF2 against r²SCAN+rVV10": {"on_each_member's_sign": {"agree": 2, "disagree": 0}, "on_each_pair's_order": {"agree": 1, "disagree": 0}, "mean_difference": -0.02, "mean_absolute_difference_as_percent_of_the_mean_size": 6.5, "mean_absolute_difference_in_changes_between_members_as_percent_of_their_mean_size": 23.8}, "RPBE against r²SCAN+rVV10": {"on_each_member's_sign": {"agree": 2, "disagree": 0}, "on_each_pair's_order": {"agree": 0, "disagree": 1}, "mean_difference": -0.02, "mean_absolute_difference_as_percent_of_the_mean_size": 32.5, "mean_absolute_difference_in_changes_between_members_as_percent_of_their_mean_size": 119.0}}}, {"quantity": "the reaction energy of the ligand's uptake, to the lowest adsorbed product found, in eV", "methods_and_checks": ["Plane-wave PAW DFT on slabs in the DFT code, with no zero-point terms. A learned potential proposed the structures, r²SCAN+rVV10 converged them, and any other method is a single point on those. This sort of step hasn't been checked against measurements. In a related check of 14 measured bonds of H, O, Cl and I atoms to metals, r²SCAN+rVV10 overbound by a mean 12% (28% in the four with a halogen), where RPBE erred by 5%. RPBE has no dispersion term, so can put a state that dispersion binds, as it does a large adsorbed molecule, far too high. The methods' agreement is therefore also counted without it."], "members": [{"member": "0", "note": "Its own record lists a doubt.", "r²SCAN+rVV10": 0.17, "rev-vdW-DF2": 0.22, "RPBE": 0.35}, {"member": "1", "note": "Its own record lists a doubt.", "r²SCAN+rVV10": 0.91, "rev-vdW-DF2": 0.86, "RPBE": 0.69}, {"member": "2", "note": "Its own record lists a doubt.", "r²SCAN+rVV10": 0.34, "rev-vdW-DF2": 0.37, "RPBE": 0.52}], "agreement": {"margin": 0.03, "all methods but RPBE": {"on_each_member's_sign": {"agree": 3, "disagree": 0}, "on_each_pair's_order": {"agree": 3, "disagree": 0}}, "all methods": {"on_each_member's_sign": {"agree": 3, "disagree": 0}, "on_each_pair's_order": {"agree": 3, "disagree": 0}}, "rev-vdW-DF2 against r²SCAN+rVV10": {"on_each_member's_sign": {"agree": 3, "disagree": 0}, "on_each_pair's_order": {"agree": 3, "disagree": 0}, "mean_difference": 0.01, "mean_absolute_difference_as_percent_of_the_mean_size": 9.2, "mean_absolute_difference_in_changes_between_members_as_percent_of_their_mean_size": 13.5}, "RPBE against r²SCAN+rVV10": {"on_each_member's_sign": {"agree": 3, "disagree": 0}, "on_each_pair's_order": {"agree": 3, "disagree": 0}, "mean_difference": 0.0467, "mean_absolute_difference_as_percent_of_the_mean_size": 40.8, "mean_absolute_difference_in_changes_between_members_as_percent_of_their_mean_size": 54.1}}}, {"quantity": "the desorption energy of the lowest adsorbed product found, in eV", "methods_and_checks": ["Plane-wave PAW DFT on slabs in the DFT code, with no zero-point terms. A learned potential proposed the structures, r²SCAN+rVV10 converged them, and any other method is a single point on those. This sort of step hasn't been checked against measurements. In a related check of 14 measured bonds of H, O, Cl and I atoms to metals, r²SCAN+rVV10 overbound by a mean 12% (28% in the four with a halogen), where RPBE erred by 5%. RPBE has no dispersion term, so can put a state that dispersion binds, as it does a large adsorbed molecule, far too high. The methods' agreement is therefore also counted without it."], "members": [{"member": "0", "note": "Its own record lists a doubt.", "r²SCAN+rVV10": 5.05, "rev-vdW-DF2": 5.28, "RPBE": 3.58}, {"member": "1", "note": "Its own record lists a doubt.", "r²SCAN+rVV10": 5.15, "rev-vdW-DF2": 4.78, "RPBE": 3.15}, {"member": "2", "note": "Its own record lists a doubt.", "r²SCAN+rVV10": 6.21, "rev-vdW-DF2": 5.5, "RPBE": 3.5}], "agreement": {"margin": 0.03, "all methods but RPBE": {"on_each_member's_sign": {"agree": 3, "disagree": 0}, "on_each_pair's_order": {"agree": 2, "disagree": 1}}, "all methods": {"on_each_member's_sign": {"agree": 3, "disagree": 0}, "on_each_pair's_order": {"agree": 1, "disagree": 2}}, "rev-vdW-DF2 against r²SCAN+rVV10": {"on_each_member's_sign": {"agree": 3, "disagree": 0}, "on_each_pair's_order": {"agree": 2, "disagree": 1}, "mean_difference": -0.283, "mean_absolute_difference_as_percent_of_the_mean_size": 8.0, "mean_absolute_difference_in_changes_between_members_as_percent_of_their_mean_size": 81.0}, "RPBE against r²SCAN+rVV10": {"on_each_member's_sign": {"agree": 3, "disagree": 0}, "on_each_pair's_order": {"agree": 1, "disagree": 2}, "mean_difference": -2.06, "mean_absolute_difference_as_percent_of_the_mean_size": 37.7, "mean_absolute_difference_in_changes_between_members_as_percent_of_their_mean_size": 106.9}}}, {"quantity": "the reaction energy, to the product in the gas, in eV", "methods_and_checks": ["Plane-wave PAW DFT on slabs in the DFT code, with no zero-point terms. A learned potential proposed the structures, r²SCAN+rVV10 converged them, and any other method is a single point on those. This sort of step hasn't been checked against measurements. In a related check of 14 measured bonds of H, O, Cl and I atoms to metals, r²SCAN+rVV10 overbound by a mean 12% (28% in the four with a halogen), where RPBE erred by 5%. RPBE has no dispersion term, so can put a state that dispersion binds, as it does a large adsorbed molecule, far too high. The methods' agreement is therefore also counted without it."], "members": [{"member": "0", "note": "Its own record lists a doubt.", "r²SCAN+rVV10": 5.22, "rev-vdW-DF2": 5.5, "RPBE": 3.94}, {"member": "1", "note": "Its own record lists a doubt.", "r²SCAN+rVV10": 6.06, "rev-vdW-DF2": 5.63, "RPBE": 3.83}, {"member": "2", "note": "Its own record lists a doubt.", "r²SCAN+rVV10": 6.54, "rev-vdW-DF2": 5.88, "RPBE": 4.01}], "agreement": {"margin": 0.03, "all methods but RPBE": {"on_each_member's_sign": {"agree": 3, "disagree": 0}, "on_each_pair's_order": {"agree": 3, "disagree": 0}}, "all methods": {"on_each_member's_sign": {"agree": 3, "disagree": 0}, "on_each_pair's_order": {"agree": 2, "disagree": 1}}, "rev-vdW-DF2 against r²SCAN+rVV10": {"on_each_member's_sign": {"agree": 3, "disagree": 0}, "on_each_pair's_order": {"agree": 3, "disagree": 0}, "mean_difference": -0.27, "mean_absolute_difference_as_percent_of_the_mean_size": 7.7, "mean_absolute_difference_in_changes_between_members_as_percent_of_their_mean_size": 71.2}, "RPBE against r²SCAN+rVV10": {"on_each_member's_sign": {"agree": 3, "disagree": 0}, "on_each_pair's_order": {"agree": 2, "disagree": 1}, "mean_difference": -2.01, "mean_absolute_difference_as_percent_of_the_mean_size": 33.9, "mean_absolute_difference_in_changes_between_members_as_percent_of_their_mean_size": 94.7}}}]}